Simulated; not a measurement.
{"formula": "Ti3SiC", "space_group": "Cmcm", "property": "plasma frequency and Fermi velocity", "method": {"name": "r²SCAN", "program": "The DFT code and BoltzTraP2 26.3.1", "known_error": "In our tests on 28 metals, its plasma frequencies missed the measured ones by 13% in the median and were mostly too high, most of all in the magnets Fe and FeSn, at 1.7 and 2.6 times the measured."}, "notes": ["BoltzTraP2 interpolated the bands from 264 irreducible k-points. The sums over the Fermi surface are at 300 K, without spin–orbit coupling. The plasma frequency is Drude's, unscreened. All electrons are taken to have one mean free path λ, which isn't calculated. Correlations that make electrons heavier are left out."], "caution": "The crystal's structure or ground state is in some doubt; see the notes after the results.", "structure": {"cell": {"a": 3.15, "b": 10.431, "c": 8.227}, "sites": [["Ti", "4c", 0, 0.0488, 0.25], ["Ti", "8f", 0, 0.3695, 0.0457], ["Si", "4c", 0, 0.7493, 0.25], ["C", "4a", 0, 0, 0]], "relaxed_in": "r²SCAN", "starting_structure": "a calculated one from the Alexandria database"}, "values": {"plasma_frequency_eV": 3.85, "rms_fermi_velocity_1e5_m_per_s": 3.51, "resistivity_times_mean_free_path_1e-16_ohm_m2": 12.4, "lowest_plasma_frequency_eV": 2.6, "highest_plasma_frequency_eV": 5.31, "resistivity_times_mean_free_path_along_best_axis_1e-16_ohm_m2": 6.68, "resistivity_times_mean_free_path_along_worst_axis_1e-16_ohm_m2": 25.9}, "ground_state": {"method": "r²SCAN", "program": "dft", "energy_above_hull_meV_per_atom": 8, "magnetic_order": "none"}, "notes_on_the_results": {"notes": ["The plasma frequency is 5.31 eV along a, 3.11 along c and 2.60 along b, with a root mean square of 3.85.", "The resistivity times λ is 6.68 × 10⁻¹⁶ Ω m² along a, 18.3 along c and 25.9 along b, with a harmonic mean of 12.4.", "The remaining notes are on the crystal's structure and ground state.", "The crystal lies 8 meV per atom above another structure of this formula, one built by analogy with a form of Ce₃SiC, in space group Pnma."]}, "run_times": {"this_property": ["r²SCAN single point with band energies, 3 runs (10 atoms, 432 k-points): from 7 s (bands at 264 k-points) to 12 s (bands at 320 k-points) on 16 vCPUs (AMD EPYC), summing to 27 s.", "BoltzTraP2, band interpolation and Boltzmann transport, 2 runs (10 atoms, 7 bands): 3 s (114 irreducible k-points) and 3 s (264 irreducible k-points) on 4 vCPUs (Intel Xeon).", "Together these used 7.6 vCPU-minutes."]}}